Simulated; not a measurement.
{"formula": "CuIn2S4", "space_group": "Imma", "property": "band gap", "method": {"name": "HSE06, without phonons or spin–orbit coupling", "program": "dft", "known_error": "In our tests on 44 magnetic insulators of 3d metals, HSE06 missed the measured gap, mostly an edge of absorption, by 0.7 eV on average, and was usually too wide."}, "notes": ["Whether the gap is direct is judged in the zone of the magnetic cell, which is twice as large as the crystal's primitive cell and folds its bands.", "HSE06 with spin–orbit coupling isn't set up here for magnets.", "Spin–orbit coupling, which is left out, may change this gap.", "The remaining notes are on the crystal's structure and ground state.", "r²SCAN can choose the wrong magnetic order, or give one to a crystal that really has none."], "caution": "The crystal's structure or ground state is in some doubt; see the notes after the results.", "values": {"band_gap_eV": 1.44, "gap_type": "indirect", "least_direct_gap_eV": 1.54, "band_gap_with_spin_orbit_eV": null, "sizes_of_the_largest_moments_within_atomic_spheres_μB": {"Cu": 0.51, "S": 0.14}}, "structure": {"cell": {"a": 7.135, "b": 7.363, "c": 11.407}, "sites": [["Cu", "4c", 0.25, 0.25, 0.25], ["In", "4a", 0, 0, 0], ["In", "4e", 0, 0.25, 0.6467], ["S", "8h", 0, 0.0397, 0.2356], ["S", "8i", 0.2498, 0.25, 0.0036]], "relaxed_in": "r²SCAN", "starting_structure": "a calculated one from the Alexandria database"}, "ground_state": {"method": "r²SCAN", "program": "dft", "energy_above_hull_meV_per_atom": 80, "band_gap_eV": 0.33, "magnetic_order": "antiferromagnetic"}, "notes_on_the_results": {"notes": ["The remaining notes are on the crystal's structure and ground state.", "Another structure of this formula, one from the Materials Project in space group Fd-3m, lies 14 meV per atom below the crystal.", "In its magnetic order, a distortion shifts atoms by up to 0.06 Å, which is averaged out in the structure that is given."]}, "run_times": {"this_property": ["HSE06 single point with band energies (28 atoms, 16 k-points, bands at 8 k-points, spin-polarised): 3.5 min on 32 vCPUs (Intel Xeon)."]}}